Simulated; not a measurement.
{"formula": "Bi4Ge3O12", "space_group": "I-43d", "property": "effective masses", "method": {"name": "r²SCAN without spin–orbit coupling or phonons, as the bare bands' conductivity masses, averaged over each edge's carriers at 300 K", "program": "The DFT code and BoltzTraP2 26.3.1"}, "notes": ["The distance to the next band is the least at one k-point, among the states within 0.1 eV of the edge.", "Spin–orbit coupling on its heavy atoms can change the masses markedly.", "Coordinates of k are in the reciprocal axes of the conventional cell.", "The remaining notes are on the crystal's structure and ground state.", "With spin–orbit coupling a gap in r²SCAN is usually too narrow, so it needn't be nearer the real one than the gap without."], "caution": "Some of these results are doubtful; see the notes after them.", "structure": {"cell": {"a": 10.543}, "sites": [["Bi", "16c", 0.0865, 0.0865, 0.0865], ["Ge", "12a", 0.375, 0, 0.25], ["O", "48e", 0.0383, 0.1238, 0.6804]], "relaxed_in": "r²SCAN", "starting_structure": "a measured one from the Crystallography Open Database"}, "values": {"electron_mass_mₑ": 1.8, "electron_density_of_states_mass_mₑ": 7.7, "effective_density_of_conduction_states_at_300_K_per_cm3": 5.4e+20, "conduction_bottom_at": "near k = (0.73, 0.07, 0)", "distance_to_the_next_conduction_band_eV": 0.0, "hole_mass_mₑ": 3.2, "hole_density_of_states_mass_mₑ": 4.1, "effective_density_of_valence_states_at_300_K_per_cm3": 2.1e+20, "valence_top_at": "H", "distance_to_the_next_valence_band_eV": 0.0}, "ground_state": {"method": "r²SCAN", "program": "dft", "energy_above_hull_meV_per_atom": 0, "magnetic_order": "none"}, "notes_on_the_results": {"notes": ["Two bands meet at the valence top.", "The remaining notes are on the crystal's structure and ground state.", "The ground state's band edges weren't searched for again with spin–orbit coupling, so its gap with that may be too wide.", "Without spin–orbit coupling, a wide gap in r²SCAN of an oxide of Bi is typically within about 10% of the measured edge of absorption."], "on_the_method": {"known_error": "We have no test on bands as narrow as its holes', whose masses depend strongly on the functional, and whose real carriers often hop as small polarons."}}, "run_times": {"this_property": ["r²SCAN single point with band energies, 6 runs (38 atoms, 3×3×3 k-mesh): from 29 s (bands at 10 k-points) to 12 min (bands at 320 k-points) on 16 vCPUs, summing to 32 min.", "r²SCAN single point with band energies (38 atoms, 3×3×3 k-mesh, bands at 1 k-point): 47 s on 4 vCPUs (Intel Xeon).", "BoltzTraP2, band interpolation and Boltzmann transport (38 atoms, 12 bands, 304 irreducible k-points): 10 s on 4 vCPUs (AMD EPYC).", "Together these used 8.6 vCPU-hours."]}}